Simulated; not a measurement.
{"material": "amorphous Ge₀.₉In₀.₁O₁.₉₅ on InGaP₂", "family": "amorphous insulators on silicon, germanium and other cubic channels", "design": {"channel": "InGaP2", "host": "Ge", "guest": "In", "share": 0.1, "nitrogen": 0}, "what": "one periodic stack of amorphous Ge₀.₉In₀.₁O₁.₉₅ and InGaP₂(001), with two interfaces", "formula": "Ga24In28Ge41O100P40", "method": "A stack is periodic, with two abrupt interfaces on InGaP₂(001), and has no native oxide, interlayer, hydrogen or fixed charge. Both of the channel's faces end in Ga and In. The insulator has just enough extra anions to take the electrons of the faces' cut bonds. The channel is an unstrained, ordered cell of eight atoms, and not a random alloy. The insulator was melted and quenched between the faces by the learned potential PET-MAD, with every mass set to 25 u, under restraints that keep the channel whole, its back bonds free of anions, the anions apart and the film unpolarised. Then r²SCAN relaxed it for up to about eight steps at one k-point, with the channel's inner planes held, and lined up the two sides by the potentials at their atoms. The insulator's edges are medians over 6 cells of the glass alone, which PET-MAD quenched and r²SCAN relaxed. They are from PBE0 with 1/ε∞ of exact exchange, in one snapshot of PET-MAD's zero-point and 300 K vibrations. The channel's edges are HSE06's at r²SCAN's lattice, with the valence edge raised as spin–orbit coupling raises r²SCAN's. The code is our DFT code, but for the channel's lattice and spin–orbit shift and the glass's ε∞, which are VASP's.", "check_against_measurements": {"summary": "This method failed its check, against internal photoemission from one group on 12 channels and photoemission from seven groups on silicon. Between channels, a change in the insulator's conduction edge over the channel's valence edge was 0.68 eV off (root mean square), where 0.5 was allowed and predicting no change gives 0.70. A change of insulator was 0.69 eV off for electrons, against 0.64, and 0.87 for holes, against 0.92. Without silica, both were about twice as far off as predicting no change. Against internal photoemission, the conduction edges of insulators other than silica lay 0.5 eV too low on silicon, on average, and 0.5 eV too high on germanium. Barriers for holes were 0.7 eV too high on average, and Al₂O₃'s and HfO₂'s on silicon 0.9 to 2.3 eV too high. Nine of the alloy channels weren't compared, SiGe among them. The channel's gap, which the barrier for electrons subtracts, is unchecked, as are the density, the permittivity and the bonds.", "properties": {}}, "caveats": ["The potential feels no long-range field, and it sets where the ions near the interface end up, and so the interface's dipole. Melting eight pairs again in r²SCAN moved their mean barriers by up to 0.7 eV, and the standard errors leave that out.", "A stack has a gap if r²SCAN gives it over 0.3 eV at its one k-point. The others are averaged in, and the mean is unsound if they are the majority.", "By our own rule, a cell is partly crystallised if its cations' strongest Bragg peak is over half a perfect crystal's. Glassy ones have 0.15 to 0.4 of it, and some lie between.", "The hybrid's gaps of these glasses can miss those of real films by about 2 eV either way. Silica's is 9.9 eV against a measured 8.9 (Afanas'ev and Stesmans, 2000)."], "this_stack": {"electron_barrier_ev": 0.754, "hole_barrier_ev": 3.775, "r2scan_gap_at_one_k_point_ev": 1.815}, "mean_of_all_stacks": {"electron_barrier_ev": 0.846, "hole_barrier_ev": 3.683, "percent_with_a_gap": 70.0}, "partly_crystallised": false, "strongest_bragg_peak_of_the_cations": 0.218, "mean_atom_of_the_channel_faces": {"bonds_to_insulator_anions": 2.25, "bonds_to_insulator_cations": 0.188, "bonds_along_the_face": 0.0, "share_with_under_four_bonds": 0.0}, "largest_force_left_ev_angstrom": 0.039, "quench_ps": 13.8, "structure_from_learned_potential": {"lattice_angstrom": [[11.355, 0.0, 0.0], [0.0, 11.355, 0.0], [0.0, 0.0, 33.148]], "sites_fractional": [["Ga", 0.9977, 0.9895, 0.4177], ["In", 0.2253, 0.2066, 0.4305], ["Ga", 0.0208, 0.5157, 0.4218], ["In", 0.2389, 0.7251, 0.4375], ["Ga", 0.5068, 0.0097, 0.4163], ["In", 0.7268, 0.2272, 0.4389], ["Ga", 0.5181, 0.5301, 0.4309], ["In", 0.7779, 0.7559, 0.4274], ["P", 0.1217, 0.3626, 0.387], ["P", 0.3773, 0.1259, 0.3815], ["P", 0.1192, 0.8585, 0.3833], ["P", 0.3901, 0.6365, 0.3876], ["P", 0.6167, 0.3744, 0.3919], ["P", 0.879, 0.1342, 0.3879], ["P", 0.6293, 0.8725, 0.3831], ["P", 0.8896, 0.6248, 0.3813], ["Ga", 0.9994, 0.2515, 0.3431], ["In", 0.2441, 0.9916, 0.3414], ["Ga", 0.0013, 0.7509, 0.3402], ["In", 0.2566, 0.5012, 0.3453], ["Ga", 0.5011, 0.2563, 0.3438], ["In", 0.7557, 0.0054, 0.3415], ["Ga", 0.5032, 0.7524, 0.3426], ["In", 0.7462, 0.4946, 0.344], ["P", 0.1144, 0.125, 0.2997], ["P", 0.3856, 0.375, 0.2997], ["P", 0.1144, 0.625, 0.2997], ["P", 0.3856, 0.875, 0.2997], ["P", 0.6144, 0.125, 0.2997], ["P", 0.8856, 0.375, 0.2997], ["P", 0.6144, 0.625, 0.2997], ["P", 0.8856, 0.875, 0.2997], ["Ga", 0.0, 0.0, 0.2569], ["In", 0.25, 0.25, 0.2569], ["Ga", 0.0, 0.5, 0.2569], ["In", 0.25, 0.75, 0.2569], ["Ga", 0.5, 0.0, 0.2569], ["In", 0.75, 0.25, 0.2569], ["Ga", 0.5, 0.5, 0.2569], ["In", 0.75, 0.75, 0.2569], ["P", 0.1144, 0.375, 0.2141], ["P", 0.3856, 0.125, 0.2141], ["P", 0.1144, 0.875, 0.2141], ["P", 0.3856, 0.625, 0.2141], ["P", 0.6144, 0.375, 0.2141], ["P", 0.8856, 0.125, 0.2141], ["P", 0.6144, 0.875, 0.2141], ["P", 0.8856, 0.625, 0.2141], ["Ga", 0.0, 0.25, 0.1713], ["In", 0.25, 0.0, 0.1713], ["Ga", 0.0, 0.75, 0.1713], ["In", 0.25, 0.5, 0.1713], ["Ga", 0.5, 0.25, 0.1713], ["In", 0.75, 0.0, 0.1713], ["Ga", 0.5, 0.75, 0.1713], ["In", 0.75, 0.5, 0.1713], ["P", 0.1144, 0.125, 0.1285], ["P", 0.3856, 0.375, 0.1285], ["P", 0.1144, 0.625, 0.1285], ["P", 0.3856, 0.875, 0.1285], ["P", 0.6144, 0.125, 0.1285], ["P", 0.8856, 0.375, 0.1285], ["P", 0.6144, 0.625, 0.1285], ["P", 0.8856, 0.875, 0.1285], ["Ga", 0.9955, 0.005, 0.0875], ["In", 0.2439, 0.2581, 0.0845], ["Ga", 0.9948, 0.4996, 0.0838], ["In", 0.2525, 0.7478, 0.0864], ["Ga", 0.504, 0.9982, 0.0849], ["In", 0.7532, 0.249, 0.0829], ["Ga", 0.5002, 0.4983, 0.0865], ["In", 0.7479, 0.7528, 0.085], ["P", 0.1008, 0.3707, 0.038], ["P", 0.3886, 0.1291, 0.046], ["P", 0.1109, 0.8792, 0.049], ["P", 0.3729, 0.6097, 0.046], ["P", 0.6093, 0.3728, 0.0445], ["P", 0.8896, 0.1168, 0.0387], ["P", 0.6151, 0.8698, 0.0367], ["P", 0.8787, 0.6266, 0.0411], ["Ga", 0.0185, 0.2191, 0.9909], ["In", 0.2373, 0.0132, 0.011], ["Ga", 0.0102, 0.7505, 0.0051], ["In", 0.2212, 0.5071, 0.995], ["Ga", 0.4802, 0.254, 0.9973], ["In", 0.771, 0.9781, 0.9935], ["Ga", 0.4934, 0.7208, 0.0039], ["In", 0.7226, 0.5094, 0.0006], ["O", 0.9324, 0.9772, 0.8916], ["Ge", 0.239, 0.3062, 0.8538], ["Ge", 0.1607, 0.5129, 0.8302], ["O", 0.9528, 0.6641, 0.932], ["Ge", 0.9513, 0.0081, 0.7149], ["Ge", 0.738, 0.7509, 0.8742], ["Ge", 0.8636, 0.7699, 0.7519], ["O", 0.1723, 0.447, 0.5971], ["O", 0.1538, 0.6365, 0.8595], ["O", 0.4831, 0.9163, 0.4613], ["O", 0.5795, 0.1635, 0.8824], ["O", 0.877, 0.1104, 0.7458], ["In", 0.1446, 0.8688, 0.7711], ["O", 0.9428, 0.0583, 0.6657], ["O", 0.1073, 0.0646, 0.4524], ["O", 0.6316, 0.1787, 0.5707], ["Ge", 0.475, 0.1539, 0.6605], ["O", 0.895, 0.7773, 0.8621], ["Ge", 0.924, 0.8213, 0.9216], ["O", 0.3095, 0.4464, 0.8375], ["O", 0.536, 0.5926, 0.8036], ["Ge", 0.5721, 0.1111, 0.9317], ["Ge", 0.1323, 0.4054, 0.549], ["Ge", 0.5634, 0.5278, 0.5801], ["O", 0.4944, 0.8149, 0.7747], ["O", 0.4709, 0.0501, 0.6209], ["Ge", 0.6473, 0.7007, 0.5061], ["Ge", 0.9443, 0.9071, 0.8365], ["Ge", 0.8103, 0.4854, 0.8482], ["O", 0.9253, 0.8683, 0.9738], ["O", 0.4152, 0.1674, 0.9452], ["O", 0.1139, 0.6073, 0.4501], ["O", 0.0104, 0.2999, 0.648], ["O", 0.4353, 0.9198, 0.7091], ["O", 0.6913, 0.1845, 0.7974], ["O", 0.0849, 0.9312, 0.5963], ["Ge", 0.9148, 0.1843, 0.6377], ["O", 0.3161, 0.5672, 0.9423], ["O", 0.7955, 0.268, 0.4969], ["O", 0.5684, 0.1175, 0.7002], ["O", 0.5323, 0.587, 0.6277], ["O", 0.1034, 0.3697, 0.8404], ["Ge", 0.1573, 0.5795, 0.6241], ["In", 0.1592, 0.6513, 0.9214], ["O", 0.3015, 0.8091, 0.5689], ["O", 0.1718, 0.3412, 0.7135], ["O", 0.816, 0.199, 0.8691], ["O", 0.3999, 0.7829, 0.9648], ["O", 0.1428, 0.6813, 0.9848], ["Ge", 0.5273, 0.0148, 0.7372], ["O", 0.0759, 0.5365, 0.6664], ["O", 0.5221, 0.4536, 0.9046], ["Ge", 0.3211, 0.3271, 0.705], ["Ge", 0.5897, 0.9854, 0.4936], ["Ge", 0.1336, 0.9615, 0.4953], ["O", 0.7419, 0.0511, 0.9356], ["O", 0.7407, 0.0007, 0.4979], ["O", 0.6538, 0.6065, 0.5465], ["O", 0.136, 0.2531, 0.5437], ["O", 0.4422, 0.0787, 0.7756], ["Ge", 0.2664, 0.1816, 0.5292], ["Ge", 0.9667, 0.9937, 0.5707], ["O", 0.9107, 0.8899, 0.4524], ["Ge", 0.6598, 0.2811, 0.6095], ["O", 0.5647, 0.5941, 0.9734], ["Ge", 0.2626, 0.1549, 0.9315], ["O", 0.3171, 0.8633, 0.8853], ["O", 0.5109, 0.2914, 0.8238], ["O", 0.3759, 0.4423, 0.6763], ["O", 0.4452, 0.4509, 0.4714], ["Ge", 0.1768, 0.9326, 0.8846], ["O", 0.9542, 0.1929, 0.9411], ["O", 0.5318, 0.96, 0.9274], ["O", 0.0947, 0.9917, 0.7311], ["O", 0.9277, 0.4649, 0.8799], ["O", 0.1084, 0.5457, 0.7816], ["O", 0.0902, 0.8241, 0.5209], ["O", 0.8594, 0.5022, 0.7992], ["In", 0.5036, 0.4666, 0.8442], ["O", 0.2513, 0.8845, 0.4693], ["O", 0.1052, 0.9248, 0.835], ["O", 0.2793, 0.9861, 0.9508], ["O", 0.6278, 0.81, 0.8445], ["O", 0.0907, 0.8322, 0.9131], ["O", 0.0898, 0.4775, 0.9418], ["O", 0.2638, 0.758, 0.7501], ["Ge", 0.4051, 0.7834, 0.7326], ["O", 0.1826, 0.0845, 0.8907], ["Ge", 0.4127, 0.2221, 0.791], ["O", 0.6264, 0.6375, 0.4572], ["O", 0.7231, 0.6009, 0.8673], ["O", 0.532, 0.283, 0.6387], ["Ge", 0.4547, 0.5011, 0.9472], ["O", 0.3721, 0.2132, 0.566], ["O", 0.2883, 0.6458, 0.6395], ["O", 0.6133, 0.1822, 0.9766], ["O", 0.1742, 0.1679, 0.9772], ["O", 0.8267, 0.9902, 0.82], ["O", 0.4285, 0.5019, 0.5562], ["O", 0.9346, 0.6467, 0.7335], ["Ge", 0.0518, 0.3957, 0.6866], ["O", 0.3585, 0.6707, 0.4907], ["Ge", 0.9426, 0.5047, 0.9308], ["O", 0.5931, 0.106, 0.4534], ["O", 0.4043, 0.392, 0.9815], ["Ge", 0.9661, 0.5204, 0.762], ["O", 0.9505, 0.4087, 0.7262], ["O", 0.258, 0.2929, 0.9053], ["O", 0.2843, 0.1975, 0.8202], ["O", 0.7898, 0.7548, 0.4928], ["Ge", 0.3646, 0.5245, 0.5081], ["O", 0.6708, 0.4182, 0.5871], ["O", 0.8295, 0.4421, 0.9574], ["O", 0.6916, 0.3877, 0.8474], ["Ge", 0.4133, 0.5841, 0.6617], ["O", 0.6643, 0.9704, 0.7564], ["O", 0.2205, 0.4694, 0.5125], ["O", 0.7733, 0.2423, 0.6419], ["O", 0.0891, 0.6809, 0.5924], ["O", 0.7612, 0.8069, 0.922], ["O", 0.3136, 0.2243, 0.4823], ["O", 0.4842, 0.0247, 0.5314], ["Ge", 0.6718, 0.2322, 0.8474], ["Ge", 0.8979, 0.3753, 0.499], ["Ge", 0.1501, 0.8091, 0.5705], ["Ge", 0.394, 0.8963, 0.9314], ["O", 0.8663, 0.8764, 0.7144], ["O", 0.9284, 0.1329, 0.5881], ["O", 0.9692, 0.824, 0.7883], ["O", 0.7348, 0.7252, 0.7744], ["In", 0.3796, 0.845, 0.5151], ["O", 0.2275, 0.032, 0.5306], ["O", 0.8589, 0.8863, 0.559], ["O", 0.9776, 0.4278, 0.539], ["O", 0.4579, 0.6671, 0.7035], ["O", 0.3934, 0.3227, 0.7515], ["O", 0.9056, 0.442, 0.4535], ["O", 0.9839, 0.0182, 0.5159], ["Ge", 0.862, 0.1148, 0.9094], ["Ge", 0.5979, 0.7291, 0.7994], ["Ge", 0.4905, 0.1172, 0.5737], ["O", 0.5714, 0.8263, 0.5214], ["Ge", 0.7665, 0.0655, 0.7785], ["Ge", 0.8592, 0.9018, 0.5049], ["O", 0.3369, 0.1934, 0.6789]]}, "structure_after_r2scan": {"lattice_angstrom": [[11.355, 0.0, 0.0], [0.0, 11.355, 0.0], [0.0, 0.0, 33.148]], "sites_fractional": [["Ga", 0.9976, 0.9924, 0.4186], ["In", 0.2265, 0.2084, 0.4314], ["Ga", 0.0216, 0.5163, 0.4212], ["In", 0.2362, 0.7269, 0.4371], ["Ga", 0.5058, 0.0114, 0.4168], ["In", 0.7258, 0.2284, 0.439], ["Ga", 0.5189, 0.5309, 0.4304], ["In", 0.7791, 0.7587, 0.4282], ["P", 0.1225, 0.3629, 0.3871], ["P", 0.377, 0.1281, 0.3819], ["P", 0.1174, 0.8602, 0.3837], ["P", 0.39, 0.6388, 0.3878], ["P", 0.6159, 0.3748, 0.3919], ["P", 0.8789, 0.1363, 0.3886], ["P", 0.6284, 0.8727, 0.3841], ["P", 0.8891, 0.6268, 0.3817], ["Ga", 0.0001, 0.2519, 0.343], ["In", 0.2447, 0.9926, 0.3417], ["Ga", 0.0011, 0.7513, 0.3401], ["In", 0.2573, 0.502, 0.3454], ["Ga", 0.5014, 0.2563, 0.3435], ["In", 0.7557, 0.0055, 0.3421], ["Ga", 0.5033, 0.7528, 0.3424], ["In", 0.7464, 0.4949, 0.3442], ["P", 0.1144, 0.125, 0.2997], ["P", 0.3856, 0.375, 0.2997], ["P", 0.1144, 0.625, 0.2997], ["P", 0.3856, 0.875, 0.2997], ["P", 0.6144, 0.125, 0.2997], ["P", 0.8856, 0.375, 0.2997], ["P", 0.6144, 0.625, 0.2997], ["P", 0.8856, 0.875, 0.2997], ["Ga", 0.0, 0.0, 0.2569], ["In", 0.25, 0.25, 0.2569], ["Ga", 0.0, 0.5, 0.2569], ["In", 0.25, 0.75, 0.2569], ["Ga", 0.5, 0.0, 0.2569], ["In", 0.75, 0.25, 0.2569], ["Ga", 0.5, 0.5, 0.2569], ["In", 0.75, 0.75, 0.2569], ["P", 0.1144, 0.375, 0.2141], ["P", 0.3856, 0.125, 0.2141], ["P", 0.1144, 0.875, 0.2141], ["P", 0.3856, 0.625, 0.2141], ["P", 0.6144, 0.375, 0.2141], ["P", 0.8856, 0.125, 0.2141], ["P", 0.6144, 0.875, 0.2141], ["P", 0.8856, 0.625, 0.2141], ["Ga", 0.0, 0.25, 0.1713], ["In", 0.25, 0.0, 0.1713], ["Ga", 0.0, 0.75, 0.1713], ["In", 0.25, 0.5, 0.1713], ["Ga", 0.5, 0.25, 0.1713], ["In", 0.75, 0.0, 0.1713], ["Ga", 0.5, 0.75, 0.1713], ["In", 0.75, 0.5, 0.1713], ["P", 0.1144, 0.125, 0.1285], ["P", 0.3856, 0.375, 0.1285], ["P", 0.1144, 0.625, 0.1285], ["P", 0.3856, 0.875, 0.1285], ["P", 0.6144, 0.125, 0.1285], ["P", 0.8856, 0.375, 0.1285], ["P", 0.6144, 0.625, 0.1285], ["P", 0.8856, 0.875, 0.1285], ["Ga", 0.9955, 0.005, 0.0873], ["In", 0.2432, 0.2573, 0.0848], ["Ga", 0.9947, 0.4987, 0.084], ["In", 0.2506, 0.7503, 0.0863], ["Ga", 0.5029, 0.9972, 0.0851], ["In", 0.7568, 0.2452, 0.0841], ["Ga", 0.4979, 0.5004, 0.0869], ["In", 0.746, 0.754, 0.085], ["P", 0.0977, 0.3674, 0.0382], ["P", 0.3894, 0.13, 0.0456], ["P", 0.112, 0.8829, 0.0476], ["P", 0.3706, 0.6103, 0.0457], ["P", 0.6175, 0.3777, 0.0457], ["P", 0.8874, 0.1149, 0.0387], ["P", 0.6102, 0.8685, 0.0365], ["P", 0.8782, 0.6271, 0.0416], ["Ga", 0.0149, 0.218, 0.9905], ["In", 0.2358, 0.02, 0.0086], ["Ga", 0.0073, 0.7524, 0.0052], ["In", 0.2187, 0.5058, 0.9967], ["Ga", 0.4905, 0.2672, 0.0044], ["In", 0.7661, 0.9746, 0.9942], ["Ga", 0.4873, 0.7225, 0.0025], ["In", 0.7231, 0.5163, 0.9995], ["O", 0.9194, 0.9659, 0.8917], ["Ge", 0.2067, 0.3115, 0.8489], ["Ge", 0.1532, 0.5295, 0.8295], ["O", 0.9388, 0.6613, 0.9355], ["Ge", 0.9185, 0.9756, 0.7099], ["Ge", 0.7225, 0.746, 0.8747], ["Ge", 0.8176, 0.7602, 0.7496], ["O", 0.1702, 0.4435, 0.5964], ["O", 0.1471, 0.6451, 0.8616], ["O", 0.4784, 0.9216, 0.4627], ["O", 0.5963, 0.1372, 0.8768], ["O", 0.8686, 0.0839, 0.7443], ["In", 0.0922, 0.7944, 0.7634], ["O", 0.9021, 0.0407, 0.6626], ["O", 0.1075, 0.067, 0.4533], ["O", 0.6376, 0.1779, 0.5758], ["Ge", 0.4766, 0.1545, 0.664], ["O", 0.878, 0.7677, 0.8622], ["Ge", 0.9106, 0.816, 0.9224], ["O", 0.292, 0.4497, 0.8402], ["O", 0.4979, 0.5939, 0.809], ["Ge", 0.5223, 0.1212, 0.9223], ["Ge", 0.1333, 0.4028, 0.5477], ["Ge", 0.5559, 0.5322, 0.5793], ["O", 0.4692, 0.814, 0.7759], ["O", 0.4693, 0.0539, 0.6237], ["Ge", 0.6461, 0.7019, 0.5057], ["Ge", 0.9235, 0.8994, 0.8365], ["Ge", 0.801, 0.4849, 0.8495], ["O", 0.9166, 0.8642, 0.9744], ["O", 0.3791, 0.1759, 0.9136], ["O", 0.1128, 0.6078, 0.4504], ["O", 0.0278, 0.2624, 0.6628], ["O", 0.4159, 0.9265, 0.7119], ["O", 0.6983, 0.1921, 0.7964], ["O", 0.0851, 0.9288, 0.5971], ["Ge", 0.9169, 0.1787, 0.6403], ["O", 0.3129, 0.5626, 0.9429], ["O", 0.7883, 0.2731, 0.4977], ["O", 0.563, 0.1109, 0.7046], ["O", 0.5201, 0.6034, 0.6244], ["O", 0.0846, 0.3892, 0.828], ["Ge", 0.1444, 0.5734, 0.6238], ["In", 0.1559, 0.65, 0.9238], ["O", 0.2985, 0.802, 0.569], ["O", 0.1873, 0.3813, 0.7138], ["O", 0.8262, 0.2009, 0.8709], ["O", 0.3915, 0.7845, 0.9639], ["O", 0.1402, 0.6795, 0.9864], ["Ge", 0.5125, 0.0115, 0.7416], ["O", 0.0466, 0.5238, 0.6613], ["O", 0.5168, 0.4427, 0.9067], ["Ge", 0.3321, 0.3401, 0.7057], ["Ge", 0.5886, 0.988, 0.4942], ["Ge", 0.1339, 0.9637, 0.4959], ["O", 0.7449, 0.0517, 0.9396], ["O", 0.7399, 0.0023, 0.4982], ["O", 0.6496, 0.606, 0.5458], ["O", 0.1417, 0.2509, 0.543], ["O", 0.4306, 0.0804, 0.7792], ["Ge", 0.2734, 0.1793, 0.5296], ["Ge", 0.9692, 0.9964, 0.5717], ["O", 0.9107, 0.8927, 0.4534], ["Ge", 0.6648, 0.2871, 0.6124], ["O", 0.5597, 0.5922, 0.9736], ["Ge", 0.2287, 0.1483, 0.9232], ["O", 0.3003, 0.8497, 0.8845], ["O", 0.4965, 0.2867, 0.8268], ["O", 0.4064, 0.4466, 0.6784], ["O", 0.4447, 0.4515, 0.4707], ["Ge", 0.1572, 0.9124, 0.8796], ["O", 0.9585, 0.188, 0.9404], ["O", 0.5129, 0.9651, 0.924], ["O", 0.0557, 0.9218, 0.7214], ["O", 0.9227, 0.4724, 0.8795], ["O", 0.0874, 0.5901, 0.784], ["O", 0.0877, 0.8257, 0.5213], ["O", 0.8462, 0.5057, 0.7997], ["In", 0.4919, 0.4572, 0.8468], ["O", 0.2489, 0.8844, 0.47], ["O", 0.0823, 0.8945, 0.8316], ["O", 0.2727, 0.992, 0.9485], ["O", 0.6176, 0.8068, 0.843], ["O", 0.0776, 0.8236, 0.9141], ["O", 0.0838, 0.479, 0.9426], ["O", 0.2488, 0.7393, 0.7452], ["Ge", 0.3866, 0.7855, 0.7317], ["O", 0.1539, 0.0635, 0.8855], ["Ge", 0.4004, 0.2248, 0.7927], ["O", 0.6282, 0.6386, 0.4568], ["O", 0.7051, 0.5957, 0.8668], ["O", 0.5471, 0.2807, 0.6456], ["Ge", 0.4505, 0.4957, 0.9488], ["O", 0.3775, 0.2143, 0.5669], ["O", 0.2704, 0.6342, 0.6452], ["O", 0.5724, 0.1869, 0.9662], ["O", 0.1698, 0.1699, 0.9742], ["O", 0.8138, 0.9975, 0.8235], ["O", 0.4224, 0.5017, 0.5555], ["O", 0.9176, 0.6504, 0.7338], ["Ge", 0.0528, 0.3927, 0.6893], ["O", 0.3575, 0.6718, 0.4905], ["Ge", 0.9366, 0.5037, 0.9315], ["O", 0.5926, 0.1073, 0.4538], ["O", 0.3986, 0.387, 0.983], ["Ge", 0.9538, 0.5267, 0.7636], ["O", 0.9578, 0.4078, 0.7309], ["O", 0.1841, 0.2843, 0.8992], ["O", 0.2609, 0.2065, 0.8158], ["O", 0.7897, 0.7571, 0.4942], ["Ge", 0.3626, 0.5252, 0.5068], ["O", 0.6597, 0.4223, 0.5888], ["O", 0.8234, 0.4364, 0.9569], ["O", 0.6866, 0.3819, 0.8483], ["Ge", 0.4103, 0.5906, 0.6613], ["O", 0.6469, 0.9645, 0.7627], ["O", 0.2186, 0.469, 0.511], ["O", 0.7955, 0.2725, 0.6392], ["O", 0.0828, 0.6793, 0.5925], ["O", 0.7464, 0.7993, 0.9228], ["O", 0.3207, 0.2204, 0.4826], ["O", 0.4899, 0.0261, 0.5342], ["Ge", 0.686, 0.2256, 0.848], ["Ge", 0.8966, 0.3748, 0.4985], ["Ge", 0.1471, 0.8063, 0.5706], ["Ge", 0.379, 0.8942, 0.9289], ["O", 0.8117, 0.8599, 0.7101], ["O", 0.9419, 0.1375, 0.5901], ["O", 0.9186, 0.8201, 0.7865], ["O", 0.6929, 0.6976, 0.7691], ["In", 0.3777, 0.8455, 0.5155], ["O", 0.2321, 0.0301, 0.5314], ["O", 0.8575, 0.8934, 0.5601], ["O", 0.9788, 0.4248, 0.5384], ["O", 0.4556, 0.6829, 0.7003], ["O", 0.3969, 0.3269, 0.753], ["O", 0.9097, 0.4348, 0.4522], ["O", 0.9859, 0.0218, 0.5171], ["Ge", 0.859, 0.1086, 0.9115], ["Ge", 0.5694, 0.7234, 0.8006], ["Ge", 0.4952, 0.1184, 0.5763], ["O", 0.5699, 0.8267, 0.5213], ["Ge", 0.7576, 0.0609, 0.7794], ["Ge", 0.8587, 0.9046, 0.5058], ["O", 0.3386, 0.2047, 0.6802]]}, "definitions": "The barrier for holes is the channel's valence edge less the insulator's, and that for electrons is the insulator's conduction edge less the channel's. By our own rule, the glass's valence edge passes over one filled level for every 20 anions, which in oxides usually puts it 0.2 to 0.7 eV under the highest, and with nitrogen can put it further. Its conduction edge passes over up to as many empty levels that are spread over fewer than ten atoms.", "run_times": ["r²SCAN and HSE06 on the channel's crystal in our DFT code (8 atoms): 85 s on 16 vCPUs (Intel Xeon).", "melt, quench and vibrations of the glass with PET-MAD, 6 runs (115 atoms): 875 to 4,370 s each on 4 vCPUs (AMD EPYC, Intel Xeon).", "r²SCAN relaxation of the glass in our DFT code, 6 runs (115 atoms): 143 to 921 s each on 16 vCPUs (AMD EPYC, Intel Xeon).", "levels of the glass in our DFT code, once with HSE06 and twice with dielectric-dependent PBE0, 6 runs (115 atoms): 534 to 955 s each on 16 vCPUs (AMD EPYC, Intel Xeon).", "melt and quench of the insulator on the channel with PET-MAD, 10 runs (233 atoms): 832 to 1,341 s each on 16 vCPUs (AMD EPYC, Intel Xeon).", "r²SCAN relaxation of the stack in our DFT code, 10 runs (233 atoms): 201 to 411 s each on 16 vCPUs (AMD EPYC, Intel Xeon)."]}